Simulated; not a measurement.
{"formula": "BaRh2SnSb", "space_group": "P4/nmm", "property": "plasma frequency and Fermi velocity", "method": {"name": "r²SCAN", "program": "The DFT code and BoltzTraP2 26.3.1", "known_error": "In our tests on 28 metals, its plasma frequencies missed the measured ones by 13% in the median and were mostly too high, most of all in the magnets Fe and FeSn, at 1.7 and 2.6 times the measured."}, "notes": ["BoltzTraP2 interpolated the bands from 795 irreducible k-points. The sums over the Fermi surface are at 300 K, without spin–orbit coupling. The plasma frequency is Drude's, unscreened. All electrons are taken to have one mean free path λ, which isn't calculated. Correlations that make electrons heavier are left out.", "These are the figures of the magnetic order that is given, and can change much with that order.", "The remaining notes are on the crystal's structure and ground state.", "The magnetic orders were compared without spin–orbit coupling, which is strong on Rh, and can change which is lowest."], "caution": "The crystal's structure or ground state is in some doubt; see the notes after the results.", "values": {"plasma_frequency_eV": 3.61, "rms_fermi_velocity_1e5_m_per_s": 3.96, "resistivity_times_mean_free_path_1e-16_ohm_m2": 16.6, "lowest_plasma_frequency_eV": 2.17, "highest_plasma_frequency_eV": 4.15, "resistivity_times_mean_free_path_along_best_axis_1e-16_ohm_m2": 12.8, "resistivity_times_mean_free_path_along_worst_axis_1e-16_ohm_m2": 40.6}, "structure": {"origin_choice": 2, "cell": {"a": 4.607, "c": 10.933}, "sites": [["Ba", "2c", 0.25, 0.25, 0.2474], ["Rh", "2a", 0.75, 0.25, 0], ["Rh", "2c", 0.25, 0.25, 0.6295], ["Sn", "2b", 0.75, 0.25, 0.5], ["Sb", "2c", 0.25, 0.25, 0.8771]], "relaxed_in": "r²SCAN", "starting_structure": "a calculated one from the Open Quantum Materials Database"}, "ground_state": {"method": "r²SCAN", "program": "dft", "energy_above_hull_meV_per_atom": 29, "magnetic_order": "antiferromagnetic", "kind_of_order_is_decided_in_this_method": false}, "notes_on_the_results": {"notes": ["The plasma frequency is 4.15 eV in the ab plane and 2.17 along c, with a root mean square of 3.61. On their own k-mesh, these sums have 0.74 states per eV and atom at the Fermi level.", "The resistivity times λ is 12.8 × 10⁻¹⁶ Ω m² in the ab plane and 40.6 along c, with a harmonic mean of 16.6.", "The remaining notes are on the crystal's structure and ground state.", "The magnetic order is undecided, since the lowest states are too close to rank with confidence. DFT often gives a metal weak moments that the real one lacks, so this one's may not be real."]}, "run_times": {"this_property": ["r²SCAN single point with band energies, 11 runs (20 atoms, 256 k-points, spin-polarised): from 38 s (bands at 30 k-points) to 3.3 min (bands at 320 k-points) on 16 vCPUs (AMD EPYC), summing to 21 min.", "BoltzTraP2, band interpolation and Boltzmann transport, 5 runs (20 atoms, 34 bands): from 7 s (30 irreducible k-points) to 16 s (795 irreducible k-points) on 4 vCPUs (AMD EPYC), summing to 49 s.", "Together these used 5.7 vCPU-hours."]}}